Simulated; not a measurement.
{"formula": "ZnSnSb2", "space_group": "I-42d", "property": "Mössbauer parameters", "of": {"nucleus": "121Sb"}, "method": {"name": "r²SCAN+rVV10", "program": "dft", "known_error": "In our tests its isomer shifts missed 16 measured ones by 0.5 mm/s on average, and its quadrupole couplings missed 83 measured ones of various elements, three of them Sb's, by 10% in the median."}, "notes": ["The parameters are for atoms at rest. The coupling is eQVzz, for a tabulated quadrupole moment Q of −543 mb (Stone, IAEA, INDC(NDS)-0833, 2021).", "The isomer shift is against InSb, from the density at the nucleus by a straight line that is fitted to measured shifts. In our tests that line put InSb itself at +0.47 mm/s, and not at zero. How well it ranks similar crystals hasn't been tested.", "Spin–orbit coupling is left out, which can move the gradients at and beside Sn and Sb. In our tests it moved some heavy elements' by next to nothing, and Bi's in Bi₂Se₃ by over half.", "The remaining notes are on the crystal's structure and ground state.", "With spin–orbit coupling a gap in r²SCAN+rVV10 is usually too narrow, so it needn't be nearer the real one than the gap without."], "caution": "The crystal's structure or ground state is in some doubt; see the notes after the results.", "structure": {"cell": {"a": 6.28, "c": 12.601}, "sites": [["Zn", "4a", 0, 0, 0], ["Sn", "4b", 0, 0, 0.5], ["Sb", "8d", 0.2233, 0.25, 0.125]], "relaxed_in": "r²SCAN+rVV10", "starting_structure": "a calculated one from the Materials Project"}, "values": {"sites": {"Sb": {"isomer_shift_mm_per_s": 0.06, "quadrupole_coupling_mm_per_s": 11.43, "Vzz_1e21_V_per_m2": -26.1, "asymmetry": 0.6, "Vzz_axis": "at 32° to its shortest bond (to Zn)"}}}, "ground_state": {"method": "r²SCAN+rVV10", "program": "dft", "energy_above_hull_meV_per_atom": 0, "magnetic_order": "none"}, "notes_on_the_results": {"notes": ["By Löwdin's projections, Sb's valence shell holds 1.70 s and 3.81 p electrons, of which the p orbital along the axis of Vzz holds 1.54 electrons, and the two across it 1.13 each on average. These counts move charge from anions to cations, so they compare only between sites with like neighbours, and to about 0.03 electron. They can explain a change of tens of percent in a gradient, but no smaller one. In a few test crystals an s electron was worth about −19 mm/s of shift, and a p electron +1.", "The remaining notes are on the crystal's structure and ground state.", "In r²SCAN+rVV10, a gap as narrow as this crystal's is often half the real one, or less."]}, "run_times": {"this_property": ["r²SCAN+rVV10 single point with electric field gradients (8 atoms, 147 k-points): 19 s on 4 vCPUs (AMD EPYC).", "r²SCAN+rVV10 single point (8 atoms, 147 k-points): 26 s on 4 vCPUs (AMD EPYC).", "Together these used 3.0 vCPU-minutes."]}}